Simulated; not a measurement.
{"formula": "Sr5La5CuNi4O20", "space_group": "P1", "property": "band gap", "method": {"name": "HSE06, without phonons or spin–orbit coupling", "program": "dft", "known_error": "In our tests on 44 magnetic insulators of 3d metals, HSE06 missed the measured gap, mostly an edge of absorption, by 0.7 eV on average, and was usually too wide."}, "notes": ["The least direct gap is taken within one spin.", "HSE06 can hold up moments and open a false gap in a compound that is really a metal, as many with one d electron or a mixed valence are.", "Coordinates of k are in the reciprocal axes of the conventional cell.", "The remaining notes are on the crystal's structure and ground state.", "r²SCAN binds monovalent Cu in oxides too weakly against divalent Cu and the metal, by about 0.1 eV for each Cu atom in our test against measurement. So it makes Cu₂O unstable against CuO and Cu, though the real one is stable.", "r²SCAN+U can choose the wrong magnetic order, or give one to a crystal that really has none."], "values": {"band_gap_eV": 0.58, "gap_type": "indirect", "valence_top_at": "zone-boundary point k = (0.5, 0.5, 0)", "conduction_bottom_at": "zone-boundary point k = (0, 0.5, 0)", "least_direct_gap_eV": 0.67, "least_direct_gap_at": "zone-boundary point k = (0.5, 0.5, 0)", "sizes_of_the_largest_moments_within_atomic_spheres_μB": {"Ni": 1.37, "Cu": 0.96, "O": 0.18}}, "structure": {"cell": {"a": 6.767, "b": 8.587, "c": 8.58, "alpha": 90.05, "beta": 67.55, "gamma": 82.69}, "sites": [["Sr", "1a", 0, 0, 0], ["Sr", "1a", -0.001, 0.5987, 0.8024], ["Sr", "1a", -0.0001, 0.1996, 0.6035], ["Sr", "1a", 0.0004, 0.3993, 0.2002], ["Sr", "1a", 0.4315, 0.8559, 0.5719], ["La", "1a", 0.4406, 0.2559, 0.7682], ["La", "1a", 0.4427, 0.0551, 0.1712], ["La", "1a", 0.4433, 0.4569, 0.3705], ["La", "1a", 0.444, 0.6545, 0.9673], ["La", "1a", 0.9889, 0.8002, 0.405], ["Cu", "1a", 0.7244, 0.7278, 0.1842], ["Ni", "1a", 0.7183, 0.9272, 0.7859], ["Ni", "1a", 0.7263, 0.3263, 0.9839], ["Ni", "1a", 0.7246, 0.1282, 0.3846], ["Ni", "1a", 0.725, 0.5264, 0.5845], ["O", "1a", 0.0318, 0.894, 0.6838], ["O", "1a", 0.0548, 0.2912, 0.8857], ["O", "1a", 0.0562, 0.0857, 0.2893], ["O", "1a", 0.0598, 0.505, 0.4804], ["O", "1a", 0.0604, 0.6961, 0.0897], ["O", "1a", 0.3753, 0.7624, 0.2821], ["O", "1a", 0.3943, 0.5482, 0.6875], ["O", "1a", 0.3972, 0.1722, 0.4817], ["O", "1a", 0.3984, 0.3574, 0.0814], ["O", "1a", 0.4002, 0.9608, 0.8875], ["O", "1a", 0.7107, 0.8308, 0.985], ["O", "1a", 0.7102, 0.5297, 0.0882], ["O", "1a", 0.7096, 0.1233, 0.8863], ["O", "1a", 0.7151, 0.4242, 0.7911], ["O", "1a", 0.7136, 0.2302, 0.1839], ["O", "1a", 0.7106, 0.7303, 0.6896], ["O", "1a", 0.7108, 0.027, 0.5918], ["O", "1a", 0.7201, 0.3266, 0.486], ["O", "1a", 0.7136, 0.9315, 0.2886], ["O", "1a", 0.7137, 0.6288, 0.3874]], "relaxed_in": "r²SCAN+U (U = 2.4 eV on Ni)", "starting_structure": "a calculated one from the Materials Project"}, "ground_state": {"method": "r²SCAN+U", "program": "dft", "energy_above_hull_meV_per_atom": 3, "band_gap_eV": 0.05, "magnetic_order": "ferrimagnetic"}, "notes_on_the_results": {"notes": ["Both edges belong to the majority spin."]}, "run_times": {"this_property": ["HSE06 single point with band energies, 3 runs (35 atoms, 18 k-points, spin-polarised): from 3.7 min (bands at 7 k-points) to 5.3 min (bands at 15 k-points) on 16 vCPUs (AMD EPYC), summing to 14 min.", "PBEsol+U single point, 6 runs (35 atoms, 8 k-points, spin-polarised): 38 s to 2.0 min each on 4 vCPUs (AMD EPYC), summing to 6.0 min.", "PBEsol+U search for the lowest filling of the orbitals (35 atoms, 8 k-points, spin-polarised, light settings): 3.3 min on 4 vCPUs (AMD EPYC).", "Together these used 4.3 vCPU-hours."]}}